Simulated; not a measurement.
{"material": "amorphous Hf₉₃Al₇ oxide", "family": "amorphous high-κ oxides", "design": {"base": "Hf", "second": "Al", "second_percent": 7, "third": null, "third_percent": 0, "fourth": null, "fourth_percent": 0, "nitrogen": 0}, "nominal_atomic_percent": {"Al": 2.36, "Hf": 31.37, "O": 66.27}, "method": "One cell of this glass, which learned potentials quenched from the melt and DFT then relaxed. One cell's values scatter about the glass's. Springs kept the hot anions from pairing. So fast a quench leaves more disorder than a real glass has, and the composition may really crystallise or unmix. VASP then calculated the cells in r²SCAN+rVV10 at one k-point, without spin. A cell counts as relaxed if no force is over 0.15 eV/Å. A learned potential proposes how the ions follow a strain or a field, and directions in which it slides are pinned. That can leave one cell's modulus a fifth too high. The moduli are Voigt's averages, an upper bound. Neighbours are counted within 1.32 times the cation's usual distance to its three nearest anions, and their means are over the cations. The mean bond length averages each kind of bond's median. The formation energy is from the elements' crystals and molecules, whose runs had their own cutoff and k-meshes, with no correction. The electrons' responses are plain r²SCAN's. The spectrum is of independent electrons on a finer mesh, with the empty bands raised by HSE06's shift. Tauc's line is fitted where α is 30,000 to 200,000 per cm, and no gap is given where it ends well below the cells' lowest transitions. The index is at 633 nm, from ε∞ in a finite field, with that spectrum's dispersion.", "check_against_measurements": {"summary": "Against measurements on dense films and bulk glasses of oxides and oxynitrides, this method's mean error, and its root-mean-square error in a change, were: density 1% low and 5% (45 cases); Young's modulus 18% low and 21% (29 cases); index 1% high and 3% (34 cases); dielectric constant κ 3% low and 37% (76 cases); Tauc gap 13% low and 23% (31 cases, and 1 with no value). Over amorphous materials of all sorts, they were 1% high and 2% for 50 bond lengths, and 1% high and 13% for 53 coordination numbers. No formation energy or thermal conductivity was compared.", "properties": {"density": {"bar": "met", "least_change_taken_as_resolved": "12%"}, "Young's modulus": {"bar": "missed, with an error in a change of 21% (23% among films), against a bar of 11% and 64% for predicting no change", "least_change_taken_as_resolved": "26%"}, "refractive index": {"bar": "missed, with an error in a change of 4.1% among films, against a bar of 3.5% and 19% for predicting no change", "least_change_taken_as_resolved": "7%"}, "dielectric constant κ": {"bar": "missed, with an error in a change of 37% (45% among films), against a bar of 15% and 90% for predicting no change", "least_change_taken_as_resolved": "57%"}, "Tauc gap": {"bar": "missed, with an error in a change of 23%, against a bar of 9% and 39% for predicting no change", "least_change_taken_as_resolved": "26%"}, "mean bond length": {"bar": "missed, with an error in a change of 2.7% among films, against a bar of 2% and 22% for predicting no change", "least_change_taken_as_resolved": "4%"}, "mean coordination number": {"bar": "missed, with an error in a change of 13% (15% among films), against a bar of 10% and 69% for predicting no change", "least_change_taken_as_resolved": "17%"}}}, "atoms_in_the_cell": {"Al": 2, "Hf": 32, "O": 67}, "density_g_per_cm3": 8.931, "youngs_modulus_gpa": 151.813, "mean_coordination": 6.235, "mean_bond_length_angstrom": 2.09, "formation_energy_ev_per_atom": -3.697, "bulk_modulus_gpa": 138.489, "shear_modulus_gpa": 57.623, "failures": [], "structure_from_the_learned_potential": {"cubic_cell_side_angstrom": 10.866, "positions_angstrom": {"Al": [[8.475, 3.747, 7.926], [9.781, 3.18, 4.102]], "Hf": [[0.465, 0.522, 9.474], [10.148, 6.059, 2.932], [5.882, 8.17, 4.712], [7.072, 4.267, 4.765], [1.076, 2.827, 6.718], [10.393, 9.303, 4.507], [2.086, 6.839, 5.739], [1.837, 10.016, 6.894], [2.765, 3.872, 9.894], [2.72, 9.513, 3.584], [10.2, 0.471, 2.117], [7.072, 6.544, 7.266], [6.042, 10.346, 7.555], [2.953, 1.884, 1.582], [7.948, 8.973, 2.27], [2.124, 4.513, 3.362], [9.197, 9.457, 7.752], [2.782, 6.86, 0.996], [8.172, 5.916, 10.608], [3.114, 9.742, 10.56], [6.273, 8.571, 10.336], [5.841, 2.85, 9.881], [4.063, 4.156, 6.73], [10.733, 5.527, 8.616], [0.153, 8.414, 0.055], [4.223, 1.517, 4.782], [5.805, 0.26, 1.948], [7.974, 0.727, 9.956], [7.639, 0.549, 4.705], [0.154, 3.247, 0.699], [3.844, 7.298, 8.775], [7.808, 3.526, 1.499]], "O": [[0.729, 6.968, 1.426], [8.6, 5.575, 1.732], [4.758, 9.228, 8.909], [9.383, 2.493, 2.453], [9.94, 6.923, 10.033], [7.663, 9.238, 4.422], [7.486, 7.614, 0.764], [1.418, 8.637, 5.012], [9.444, 0.54, 8.65], [4.444, 7.954, 0.034], [0.233, 4.327, 2.484], [6.037, 1.352, 3.611], [0.503, 3.079, 4.845], [0.761, 6.423, 7.133], [6.7, 4.472, 10.804], [0.735, 10.026, 3.07], [0.986, 1.642, 1.943], [6.03, 8.415, 6.686], [2.947, 5.059, 5.276], [7.893, 10.676, 6.649], [9.083, 4.832, 4.259], [10.698, 9.721, 6.454], [3.76, 0.358, 3.02], [10.225, 3.697, 7.613], [7.962, 0.137, 2.561], [3.288, 5.854, 2.566], [9.464, 7.932, 3.327], [3.431, 5.762, 10.136], [6.588, 4.035, 2.9], [9.65, 9.506, 1.172], [9.854, 1.246, 0.168], [7.272, 4.502, 6.847], [1.209, 10.311, 0.246], [6.57, 6.335, 5.081], [5.551, 0.321, 5.833], [8.299, 2.51, 4.995], [1.47, 2.177, 10.172], [0.887, 1.023, 7.432], [5.861, 9.198, 2.703], [2.851, 8.774, 1.721], [10.717, 9.327, 9.102], [2.754, 8.187, 7.286], [3.039, 2.433, 6.194], [0.92, 6.142, 4.202], [6.962, 10.183, 0.481], [7.769, 2.616, 9.02], [2.118, 4.154, 7.886], [8.631, 5.388, 8.626], [4.616, 6.067, 7.393], [6.852, 1.866, 0.673], [0.841, 4.709, 10.133], [6.02, 0.898, 9.042], [2.388, 10.523, 8.819], [2.858, 10.79, 5.384], [7.52, 9.617, 8.995], [2.061, 7.944, 10.041], [2.209, 3.808, 1.182], [3.309, 2.814, 3.351], [3.885, 8.11, 4.532], [6.57, 6.902, 9.223], [8.668, 7.646, 7.088], [4.181, 0.298, 0.613], [5.333, 3.303, 5.423], [4.18, 2.782, 0.162], [4.509, 3.537, 8.605], [9.29, 4.021, 0.027], [9.71, 0.299, 4.243]]}}, "structure_relaxed_by_dft": {"cubic_cell_side_angstrom": 10.833, "positions_angstrom": {"Al": [[8.447, 3.726, 7.909], [9.766, 3.19, 4.07]], "Hf": [[0.472, 0.533, 9.449], [10.123, 6.047, 2.926], [5.863, 8.153, 4.711], [7.055, 4.252, 4.754], [1.078, 2.828, 6.686], [10.358, 9.267, 4.496], [2.138, 6.832, 5.706], [1.814, 9.989, 6.878], [2.758, 3.859, 9.858], [2.7, 9.486, 3.569], [10.18, 0.468, 2.103], [7.063, 6.514, 7.238], [6.027, 10.313, 7.529], [2.933, 1.882, 1.567], [7.92, 8.944, 2.254], [2.103, 4.487, 3.368], [9.172, 9.427, 7.738], [2.785, 6.812, 0.998], [8.142, 5.901, 10.567], [3.114, 9.71, 10.533], [6.253, 8.538, 10.306], [5.815, 2.829, 9.863], [4.064, 4.128, 6.706], [10.706, 5.52, 8.571], [0.167, 8.385, 0.052], [4.2, 1.505, 4.76], [5.787, 0.27, 1.938], [7.959, 0.721, 9.944], [7.619, 0.546, 4.688], [0.145, 3.254, 0.696], [3.836, 7.281, 8.747], [7.773, 3.532, 1.504]], "O": [[0.723, 6.926, 1.417], [8.564, 5.56, 1.731], [4.735, 9.212, 8.893], [9.337, 2.486, 2.439], [9.91, 6.91, 9.986], [7.651, 9.2, 4.418], [7.462, 7.588, 0.758], [1.409, 8.618, 5.01], [9.416, 0.533, 8.626], [4.426, 7.922, 0.038], [0.204, 4.296, 2.493], [6.022, 1.347, 3.603], [0.527, 3.091, 4.806], [0.797, 6.418, 7.112], [6.674, 4.455, 10.766], [0.738, 9.986, 3.054], [0.974, 1.658, 1.946], [6.024, 8.375, 6.687], [2.932, 5.016, 5.261], [7.871, 10.644, 6.63], [9.054, 4.83, 4.261], [10.647, 9.721, 6.43], [3.747, 0.35, 2.994], [10.197, 3.687, 7.585], [7.934, 0.136, 2.554], [3.274, 5.854, 2.596], [9.439, 7.921, 3.285], [3.422, 5.745, 10.101], [6.541, 4.045, 2.895], [9.614, 9.489, 1.141], [9.835, 1.263, 0.161], [7.222, 4.462, 6.841], [1.209, 10.284, 0.262], [6.559, 6.315, 5.066], [5.522, 0.253, 5.779], [8.291, 2.5, 4.968], [1.496, 2.164, 10.177], [0.885, 1.034, 7.42], [5.841, 9.165, 2.702], [2.842, 8.734, 1.715], [10.7, 9.312, 9.075], [2.754, 8.182, 7.266], [3.032, 2.412, 6.181], [0.917, 6.138, 4.193], [6.94, 10.144, 0.487], [7.759, 2.6, 9.018], [2.11, 4.139, 7.864], [8.598, 5.374, 8.582], [4.567, 6.049, 7.342], [6.825, 1.853, 0.682], [0.832, 4.692, 10.093], [6.009, 0.896, 9.002], [2.375, 10.496, 8.797], [2.834, 10.761, 5.36], [7.496, 9.583, 8.973], [2.047, 7.916, 10.018], [2.197, 3.827, 1.188], [3.29, 2.797, 3.345], [3.856, 8.069, 4.542], [6.535, 6.876, 9.182], [8.666, 7.612, 7.05], [4.169, 0.314, 0.595], [5.33, 3.255, 5.412], [4.17, 2.796, 0.183], [4.488, 3.518, 8.585], [9.252, 4.03, 0.022], [9.69, 0.29, 4.215]]}}, "run_times": ["melt and quench on the learned potential PET-MAD-S 1.6 (with VASP's single points, to correct its pressure), 5 runs (98 to 101 atoms): 4,622 to 7,135 s each on 4 vCPUs (AMD EPYC, Intel Xeon).", "r²SCAN+rVV10 relaxation in VASP, 6 runs (98 to 101 atoms): 293 to 741 s each on 16 vCPUs (AMD EPYC, Intel Xeon).", "r²SCAN response to a field in VASP, 4 runs (98 to 101 atoms): 791 to 1,799 s each on 16 vCPUs (AMD EPYC, Intel Xeon).", "r²SCAN+rVV10 force constants in VASP, 4 runs (98 to 101 atoms): 534 to 742 s each on 16 vCPUs (AMD EPYC, Intel Xeon).", "r²SCAN+rVV10 elastic constants in VASP, 6 runs (98 to 101 atoms): 730 to 1,464 s each on 16 vCPUs (AMD EPYC, Intel Xeon).", "HSE06 levels in VASP, 4 runs (98 to 101 atoms): 159 to 302 s each on 16 vCPUs (AMD EPYC, Intel Xeon).", "r²SCAN optical spectrum in VASP, 4 runs (98 to 101 atoms): 527 to 1,118 s each on 16 vCPUs (AMD EPYC).", "melt and quench on the learned potential PET-MAD-S 1.6 (101 atoms): 3,960 s on 4 vCPUs (Intel Xeon)."]}